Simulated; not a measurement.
{"film": "amorphous InGaZnO₄ of low density (5.53 g/cm³)", "defect": "an oxygen vacancy", "method": "Plane-wave PAW DFT in VASP 6.6.1, with the potentials In_d, Ga_d_GW, Zn, O and H, at 450 eV, in a periodic amorphous cell of about 72 metal atoms, made self-consistent at the one k-point (¼, ¼, ¼). Each run begins with a rough one in PBEsol, which in a charged cell gives a BRMIX warning, as it starts from neutral atoms. Every run is a single point at a structure that r²SCAN relaxed in our DFT code, in a cell that a learned potential had quenched. A defect's structure is a minimum from a search about one site. It needn't be the lowest there, nor its charge the stable one. The cell has one defect for about 100 O, and a uniform background cancels any charge. Its O are matched to the perfect film's by the least movement, which also names any vacant site, and a distance from the defect is from the nearest of that site and its H. r²SCAN and LAK are meta-GGAs, and HSE06 is a screened hybrid. A shift is a core electron's binding energy, as XPS sees it, less its element's mean in the perfect cell. An initial-state shift has no hole, and is that of the depth of r²SCAN's 1s level, for the metals too. A shift with the hole comes from the cost in total energy of taking an electron from one atom's O 1s, In 3d, Ga 2p or Zn 2p shell and out of the cell, while the valence electrons relax, without spin, and the atoms and the other core electrons are held. That cost less the 1s level's depth is set against its mean over eight O, or two atoms of that metal, drawn at random from the perfect cell, and the difference is added to the initial-state shift. A defect's cell is aligned with the perfect one on the levels of the half of the atoms that lie furthest from the defect. The atoms described are any hydroxyl's O, the nearest metal to any H on metal and, where electrons are trapped, the nearby metal or pair of metals whose spheres gain most s electrons in r²SCAN. Beside an H, those must also match the metals that hold the electrons in our DFT code. If that leaves no O or no metal, the most changed one is added, which is that within 4 Å whose 1s level the defect moves most, up or down. In, Ga and Zn count as bonded to O within 2.65, 2.35 and 2.5 Å, and to H within 2.45, 2.2 and 2.25, and H to O within 1.3.", "film's_making": "The film is modelled by 8 cubic, periodic and stoichiometric cells of 168 atoms, with no surface and no hydrogen of their own. A learned potential cooled each from a melt, at 10 K/ps from 1,900 to 700 K, in a swollen box that it then released, which left it less dense, with wider voids. r²SCAN relaxed the cells to zero pressure, though a cube keeps a shear stress of about 1 GPa, and aged them: it put a vacancy (neutral, and +2) or a proton at each O, or a hydride beside each metal atom, relaxed, undid that and relaxed again, and kept any form that was over 0.04 eV lower with no O–O or metal–metal bond. A wider search can still find lower ones. A sputtered or ALD film isn't made so, and its structure may differ.", "known_errors": "An initial-state shift can have the wrong sign beside a defect: in our first 450 or so defects, r²SCAN's hole added 0.4 to 1.0 eV at a hydroxyl, and took 0.3 to 1.0 eV from a metal with trapped electrons, 0.2 ± 0.1 from a hydride's metal and 0.1 ± 0.2 from an O beside a vacancy. Beside a charged defect that was alone, with no free carriers, the shifts would be roughly 0.2 eV higher for each positive charge and lower for each negative one, which can be 100% of them, and that isn't added. The few drawn atoms leave the zero of the shifts with a hole unsure by about 0.04 eV, or 8% of a shift of 0.5 eV. In five defects' cells, a cutoff of 600 eV or four k-points moved r²SCAN's shifts by at most 0.01 eV, or 2% of their mean size. Between gases, such shifts were within about 5% of those of PySCF with all electrons, though each metal had only two or three gases. No larger cell was tried, and no second code has repeated a film.", "lab_check": "Against hydroxyls' measured O 1s shifts in eight crystalline hydroxides and oxyhydroxides, r²SCAN's were 14% (0.16 eV) off on average, mostly too small, which passes our bar of 25%. LAK's and HSE06's were 12% off. In amorphous InGaZnO₄, ZnGa₂O₄ and ZnAl₂O₄, seven separations of O 1s from a metal's line, less the same in that metal's own oxide, were 92% (0.23 eV) off in r²SCAN, which misses that bar, though the sources themselves scatter by 0.1 to 0.3 eV. The shifts of metal–metal bonds in GaSe and InSe had the right sign and were 33% too small, but are too few for a test. No shift at a vacancy or a hydride was checked.", "series": "XPS shifts: oxygen vacancies in amorphous InGaZnO₄ of low density (5.53 g/cm³)", "cell": {"name": "cell 4, site 141", "atoms_with_no_defect": "In24 Ga24 Zn24 O96", "side_Å": 13.16, "film's_density_g/cm³": 5.53}, "charge": "+2", "metals_about_the_vacant_site_in_the_perfect_film": "InGaZn", "atoms_within_4_Å_of_the_defect_or_described_below,_by_their_numbers_in_this_cell,_xyz_in_Å": "the vacant site: 0.00 0.00 0.00; O 118: 0.70 -0.03 -1.49; Ga 26: -0.97 0.70 -1.34; Zn 52: 1.79 0.22 0.02; O 159: -2.12 -0.33 -0.26; In 7: -1.18 -1.36 1.23; O 119: -0.81 2.32 -0.50; O 84: -1.29 0.47 2.32; Zn 49: -0.99 2.23 1.34; O 115: 0.39 -2.67 0.91; O 140: 2.63 -0.86 1.32; O 104: 2.57 1.97 0.09; Zn 55: 1.13 -1.36 -2.78; Zn 48: 0.43 0.68 3.33; O 98: 0.74 2.43 2.36; O 89: -2.10 0.78 -2.78; O 106: 0.35 -3.02 -1.91; O 144: 0.49 -1.21 3.42; Ga 41: 1.19 -3.65 -0.44; In 10: 1.87 -2.45 2.47", "atoms": [{"line": "O 1s of atom 115", "is": "the most changed O within 4 Å", "neighbours_(and_how_many_O_each_metal_has)": "Ga at 1.85 Å (4 O), In at 2.07 Å (4 O), In at 2.16 Å (5 O)", "from_the_defect_Å": 2.84, "in_the_perfect_film": "Ga at 1.83 Å (4 O), In at 2.13 Å (5 O), In at 2.13 Å (5 O)", "moved_from_there_Å": 0.16, "initial-state_shift_in_r²SCAN_eV": 0.04, "of_which_the_change_from_the_perfect_film_eV": 0.42, "shift_with_the_hole_eV": {"r²SCAN": -0.02, "LAK": 0.0, "HSE06": 0.02}}, {"line": "In 3d of atom 7", "is": "the most changed metal within 4 Å", "neighbours": "O at 2.04, 2.07, 2.13 and 2.14 Å; nearest metal Ga at 3.05 Å", "from_the_defect_Å": 2.18, "in_the_perfect_film": "O at 2.07, 2.10, 2.13, 2.21 and 2.23 Å; nearest metal Ga at 3.09 Å", "moved_from_there_Å": 0.09, "initial-state_shift_in_r²SCAN_eV": 0.77, "of_which_the_change_from_the_perfect_film_eV": 0.86, "shift_with_the_hole_eV": {"r²SCAN": 0.7, "LAK": 0.71, "HSE06": 0.78}}], "other_atoms_within_4_Å": {"columns": "the atom (and its neighbours), its distance from the defect in Å, its initial-state shift in r²SCAN, and the change in that from the perfect film, in eV", "rows": ["O 118 (GaZn2, was Ga2Zn) 1.65 0.04 -0.09", "Ga 26 (4 O) 1.80 -0.59 -0.14", "Zn 52 (3 O, was 4 O) 1.80 0.39 0.44", "O 159 (In2Ga, was In3) 2.16 -0.28 0.22", "O 119 (GaZn2) 2.51 -0.32 0.07", "O 84 (InGaZn2) 2.69 0.12 0.15", "Zn 49 (4 O) 2.78 0.03 0.02", "O 140 (InGaZn) 3.06 -0.41 0.08", "O 104 (GaZn2) 3.23 -0.34 -0.16", "Zn 55 (4 O) 3.30 -0.24 -0.22", "Zn 48 (4 O) 3.43 0.21 -0.21", "O 98 (Zn4, was Zn5) 3.47 0.06 -0.32", "O 89 (InGaZn) 3.56 -0.44 -0.18", "O 106 (InGaZn) 3.59 -0.33 -0.15", "O 144 (InGaZn) 3.66 -0.12 0.07", "Ga 41 (4 O) 3.86 0.07 0.07", "In 10 (5 O) 3.95 -0.36 0.07"]}, "initial-state_shifts_in_r²SCAN_of_the_cell's_95_O": {"mean_change_from_the_perfect_film_of_the_11_within_4_Å_eV": 0.01, "greatest_eV": {"here": 1.0, "at_the_same_sites_in_the_perfect_film": 0.95}, "number_over_+0.8_eV": {"here": 5, "at_the_same_sites_in_the_perfect_film": 4}}, "rough_addition_to_the_shifts_beside_the_defect_if_it_were_alone,_with_no_background_or_free_carriers,_as_a_point_charge_in_the_film's_calculated_static_permittivity_eV": 0.46, "mean_seconds_for_one_hole_on_16_vCPUs,_with_the_last_two_starting_from_r²SCAN's_orbitals": {"the start in PBEsol": 196, "r²SCAN": 314, "LAK": 455, "HSE06": 2176}, "run_times": ["r²SCAN ground state, with core levels and field gradients, in VASP, 2 runs (167 to 168 atoms): 605 to 1,118 s each on 16 vCPUs (AMD EPYC, Intel Xeon).", "single points with a core hole in r²SCAN, then LAK, then HSE06, in VASP, 2 runs (167 atoms): 2,747 to 3,535 s each on 16 vCPUs (AMD EPYC, Intel Xeon).", "LAK ground state, with core levels and field gradients, in VASP (167 atoms): 1,018 s on 16 vCPUs (AMD EPYC).", "HSE06 ground state, with core levels and field gradients, in VASP (167 atoms): 3,932 s on 16 vCPUs (AMD EPYC)."]}